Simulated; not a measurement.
{"property": "charge levels of a point defect", "host": "β-Ga₂O₃", "formula": "Ga2O3", "space_group": "C2/m", "defect": "Hf on a site of Ga", "symbol": "Hf_Ga", "method": "The defects' values and the gaps are calculated by DFT, and not measured. The main ones are the hybrid HSE06's, with PBE0's and r²SCAN's beside them where those were obtained. The program is the DFT code, a plane-wave PAW code, at 420 eV, with one mean-value k-point in each supercell. In every functional the cell is held at r²SCAN's lattice, and the host's sites and the distances between them are r²SCAN's. At each charge r²SCAN relaxed many starts in the small cell (sites, bonds made or broken, spins and random moves), and the best of those in the main cell. HSE06 then relaxed the best few at the charges that might be stable, with further starts where a carrier might settle on one atom. PBE0, whose gap is wider, relaxed HSE06's lowest states again. Charged cells have Kumagai and Oba's correction (Phys. Rev. B 89, 195205), by our own code, with the static permittivity. Band edges are the perfect crystal's in the same functional, a hybrid's from a coarse mesh plus r²SCAN's change to a fine one, and they aren't shifted to the measured gap. As a check of the size, r²SCAN's lowest structures were relaxed again in the large cell. There is no spin–orbit coupling, dispersion term or vibrational energy. Each run's spin is collinear and fixed. Open shells with no net spin were tried only on dangling bonds in a covalent crystal, or where some moments had turned over by themselves. Holes on separate anions were mostly tried only with parallel spins, so their net spin is undecided.", "known_error": "Against 60 measured levels of pairs, most of them in Si and none a deep one in an oxide, this method's HSE06 missed by 0.09 eV on average and by at most 0.42, so close levels or spins may be in the wrong order, and 14 of the 60 came out metastable or at or beyond a band's edge. Against 18 measured binding energies HSE06 missed by 0.21 eV on average and by at most 0.74, nearly always binding too strongly. Other functionals' values weren't checked against measurements. Levels in wide-gap oxides and nitrides are probably less sure, since they move with the share of exact exchange. The large cell moved about 95% of r²SCAN's levels and bindings by 0.09 eV or less, though it tends to move a layered host's further. Searching 61 defects again, with three times the random moves, found a lower state in HSE06 for 5 of them, by 0.2 to 0.5 eV, and at 7 of 183 stable charges.", "definitions": "Each charge has the lowest sites, shape and spin that were found for it, so a level may join states on unlike sites. Levels are thermodynamic. Stable charges, structures and unlabelled values are HSE06's. A level at or just beyond an edge is of a localised state, and may lie inside the real gap, above all where HSE06's is too narrow. Another functional's values are for the same charges, from its own valence band, and may lie outside its own gap. They're left out where no such state was obtained in it, or its lowest isn't counted. A state isn't counted if a carrier has over 30% of its weight spread on the far half of the atoms, so shallow, hydrogen-like levels are missing, and such a donor or acceptor shows as charged across the gap. Nor is one in which the host breaks down at an extreme charge, by joining its anions with more holes than the parts bring or by further atoms leaving their sites, though most that have a milder charge's shape do count, as do most pairs with v_O at +2. Such states weren't searched in full. A state's energy is its cell's less the perfect cell's, with its electrons exchanged at the valence band's top and no reservoir for its atoms. Its nearest atoms are in Å from its middle. An atom's moment is the spin in its share of the cell, which can be a neighbour's dangling bond's. A small v is a vacancy.", "band_gap_eV": {"HSE06": 4.18, "PBE0": 4.9, "r2SCAN": 3.03}, "stable_charges_in_HSE06": [1], "charge_transition_levels": [], "states": [{"method": "HSE06", "charge": 1, "stable_for_fermi_levels_eV": [0.0, 4.18], "net_spin_μB": 0, "structure": "One Hf lies on a 6-fold site of Ga, with 6 O at 2.02 to 2.15 Å.", "energy_eV": {"HSE06": -11945.324}, "of_which_Kumagai_Oba_correction_eV": 0.31, "nearest_atoms": ["Hf 0.00 0.00 0.00", "O 0.35 -1.60 -1.17", "O 0.35 1.60 -1.17", "O -2.00 0.00 -0.30", "O 1.97 0.00 0.73", "O -0.15 -1.54 1.49", "O -0.15 1.54 1.49"]}], "search": {"charges_tried": [-1, 0, 1], "r2SCAN_relaxations_in_the_small_cell": 174, "r2SCAN_relaxations_in_the_main_cell": 4, "HSE06_relaxations": 1}, "host_crystal": {"lattice": "relaxed in r²SCAN", "primitive_cell_Å": ["0.0000 3.0389 0.0000", "-1.3883 0.0000 5.6397", "6.1273 -1.5195 0.0024"], "atoms_Å": ["Ga 0.7000 0.0000 1.6630", "Ga 4.0390 1.5195 3.9792", "Ga 3.9246 0.0000 1.0480", "Ga 0.8144 1.5195 4.5941", "O 1.1667 0.0000 3.4363", "O 3.5723 1.5195 2.2059", "O 2.0360 0.0000 0.3591", "O 2.7030 1.5195 5.2830", "O 5.0319 0.0000 4.2674", "O -0.2929 1.5195 1.3748"], "static_permittivity_in_r2SCAN_xx_yy_zz": [10.2, 10.4, 12.2], "supercells": {"small": {"atoms": 80, "nearest_image_Å": 9.5}, "main": {"atoms": 170, "nearest_image_Å": 12.6, "matrix": [[-2, -2, -1], [-4, 1, 0], [1, -1, -2]], "k_point": [0.23, -0.188, -0.083]}, "large": {"atoms": 340, "nearest_image_Å": 16.3}}}, "notes_on_the_results": {"notes_with_values_in_HSE06_unless_they_name_another_method": ["In HSE06 the host traps a hole by itself, 0.24 eV from the band's edge, so a further one that a defect holds no more than 0.05 eV deeper isn't counted."]}, "run_times": ["search of many r²SCAN relaxations, four at a time, in the small cell, 3 runs (80 atoms): 579 to 918 s each on 16 vCPUs (AMD EPYC).", "r²SCAN relaxation, in the main cell, 5 runs: 52 to 127 s each on 8 vCPUs (AMD EPYC).", "HSE06 band edges, in the primitive cell (10 atoms): 16 s on 32 vCPUs (AMD EPYC).", "r²SCAN band edges, in the primitive cell, 2 runs (10 atoms): 4 to 44 s each on 32 vCPUs (AMD EPYC).", "HSE06 relaxation, in the main cell, 2 runs: 7 s each on one H100.", "r²SCAN relaxation, in the large cell: 58 s on 32 vCPUs (AMD EPYC).", "r²SCAN relaxation, in the large cell: 6 s on one H100.", "PBE0 relaxation, in the main cell, 2 runs: 7 s each on one H100.", "PBE0 band edges, in the primitive cell (10 atoms): 13 s on 32 vCPUs (AMD EPYC)."]}